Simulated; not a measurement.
{"film": "amorphous HfAl₂O₅", "guest": "Cr", "method": "Plane-wave PAW DFT in our DFT code, at Γ, in fixed periodic cells with one added atom of the guest. Many starts were proposed by a learned potential, and r²SCAN found every structure here, with a cutoff of 330 eV, coarse grids and a held total spin. Energies are single points at those structures, with a free spin and the program's search for lower electronic states, in r²SCAN, r²SCAN+rVV10 and PBEsol at 570 eV, and in HSE06 and DD-PBE0 at 510 eV. (The cutoffs are smooth, and the program's warnings quote their upper ends, 10% higher.) Another method may prefer another site, spin or path than r²SCAN's. DD-PBE0 is PBE0 with 1/ε∞ of exact exchange, here 0.3. A full shell with a wide gap was tested for a magnetic state only in r²SCAN. There is no spin–orbit coupling, and no thermal or zero-point term. A cell's highest filled and lowest empty Kohn–Sham levels are given where they lie at the guest, shifted for its images, which can put them outside the gap.", "cells": "The film is modelled by 6 periodic cells, with no surface, which were chosen from 8 for a low energy and a wide gap. First the learned potential PET-MAD-S 1.6 quenched them from the melt at a median rate of about 70 K/ps, with springs to keep hot anions from pairing. r²SCAN, in an earlier build of our DFT code, then aged each by keeping whichever of over 100 local disturbances lowered it, and r²SCAN+rVV10 relaxed it to zero stress. This record uses 2 of them.", "check_against_measurements": "We found no measured energy of solution or charge level to check these against. Ten ions' bonds in silica, two silicate glasses and As₂Se₃ were a mean of 3.7% from those in X-ray absorption, and mostly too long, which missed our mark of 3%. The measured ions have compensating charges nearby, which these lack, and six are in a glass of another composition.", "known_errors": "Cells scatter by a median 0.14 eV, and in 10 trials another seed's first search moved the stablest energy by a mean of 0.15 eV (each about 6% of a typical one), and at worst by 0.65 eV. In cells four times as large, 9 energies at charge +1 moved by a mean of 0.02 eV (about 1%), 16 at +2 by 0.10 eV (2%), and 10 at higher charges by 0.25 eV (5%), and at worst by 0.53 eV. About a tenth of charged sites have a potential that is centred away from the guest, and can be further off. VASP's r²SCAN, at the same structures, differed from 21 energies of solution by a mean of 0.04 eV (1.5%). A search twice as hard found a site over 0.1 eV lower for 16 of 81 charges, and ended that much higher for 3. Real films have rarer and deeper sites, and other defects, than a few small cells do, and their density may differ.", "film_alone": {"atoms_in_a_cell": {"Al": 28, "Hf": 14, "O": 70}, "density_g_per_cm3": 5.83, "r²SCAN_permittivity_at_Γ_as_a_median_of_three_cells": {"static": 13.56, "optical": 3.38}, "gap_at_Γ_eV": {"r²SCAN": 4.77, "r²SCAN+rVV10": 4.72, "PBEsol": 4.12, "HSE06": 5.89, "DD-PBE0": 7.15}}, "definitions": "An energy of solution is that of moving one atom from its own crystal (antiferromagnetic bcc Cr, relaxed in each semilocal method on a dense mesh), or from the vacuum, to the lowest site found in a cell. Any electrons go to or from the middle of that method's gap. A real contact sets another Fermi level, and each eV higher adds the charge × 1 eV, so a negative energy needn't mean that the metal dissolves. A charge is the whole cell's, and needn't be the guest's oxidation state. Its images are corrected by Kumagai and Oba's scheme. Charges from 0 to +4 were tried. A learned potential relaxed over 100 starts in a cell, in its voids and its bonds, and at each charge r²SCAN relaxed the lowest few and some others. In cell 1 r²SCAN also started from low sites found there for Ga, In and Mg. In cell 2 r²SCAN also started from low sites found there for Ni and Ta. The guest replaces no atom, so a slow reaction with the film could end lower. A charge has values only if r²SCAN leaves no loose electron, hole or spin in the film in at least half of the cells, though the film's own bonds may take up or give a pair of electrons. A level under 0 or over the gap lies in a band. Two of the film's atoms count as bonded up to 0.33 Å over their covalent radii's sum, unless both are Si, Ge, B or P and they share two or more N, O or C neighbours. A bond is listed as broken or made only if their distance also changes by over 0.5 Å, and a metal's contacts with metals, Si or Ge aren't listed.", "stablest_charge_at_mid-gap": {"r²SCAN": "+3", "r²SCAN+rVV10": "+3", "PBEsol": "+3", "HSE06": "+3", "DD-PBE0": "+3"}, "its_mean_energy_of_solution_eV": {"from_its_crystal": {"r²SCAN": -0.86, "r²SCAN+rVV10": -1.02, "PBEsol": 0.11}, "from_the_free_atom": {"r²SCAN": -4.35, "r²SCAN+rVV10": -4.77, "PBEsol": -4.64, "HSE06": -4.51, "DD-PBE0": -4.79}}, "references'_moments_μB": {"the_free_atom": 6.0, "an_atom_of_its_crystal": {"r²SCAN": 2.4, "r²SCAN+rVV10": 2.4, "PBEsol": 0.0}}, "mean_charge_levels_over_the_valence_edge_eV": {"r²SCAN": {"+4/+3": 0.63, "+3/+2": 2.73, "+2/+1": 2.9, "+1/0": 3.93}, "r²SCAN+rVV10": {"+4/+3": 0.64, "+3/+2": 2.73, "+2/+1": 2.85, "+1/0": 3.91}, "PBEsol": {"+4/+3": 0.86, "+3/+1": 2.41, "+1/0": 3.41}, "HSE06": {"+4/+3": 1.04, "+3/+2": 3.23, "+2/+1": 3.96, "+1/0": 4.76}, "DD-PBE0": {"+4/+3": 1.57, "+3/+2": 3.86, "+2/+1": 4.81, "+1/0": 5.5}}, "methods_agree_on": {"the_stablest_charge": true, "the_sign_from_its_crystal": false, "the_sign_from_the_free_atom": true}, "by_charge": {"0": {"mean_from_its_crystal_eV": {"r²SCAN": 1.54, "r²SCAN+rVV10": 1.39, "PBEsol": 2.15}, "mean_from_the_free_atom_eV": {"r²SCAN": -1.95, "r²SCAN+rVV10": -2.36, "PBEsol": -2.59, "HSE06": -1.4, "DD-PBE0": -1.35}, "r²SCAN_lowest_sites": {"cell 1": {"from_its_crystal_eV": 2.29, "film's_bonds_changed": {"broken": {"Al–O": 10, "Hf–O": 6}, "made": {"Al–O": 3, "Hf–O": 6}}, "neighbours_Å": "O 2.06, O 2.12, O 2.15, O 2.27", "guest's_Bader_charge_e": 0.65, "cell's_moment_μB": 4.0, "guest's_Hirshfeld_moment_μB": 3.69, "atoms_within_3.6_Å_of_the_guest_xyz": "O -0.01 1.14 1.72; O -0.38 -1.61 -1.32; O 1.91 -0.90 -0.42; O -0.32 0.81 -2.10; Al 0.14 -0.38 2.75; Hf -2.19 1.06 1.38; Al 1.19 -2.47 -0.99; Al -2.11 -1.80 -0.99; Al 0.46 2.46 -1.60; O 2.13 1.80 -1.22; Al -2.07 1.26 -1.90; O 0.02 3.11 0.03; Al 0.11 -0.84 -3.05; O 0.25 -2.16 2.32; O -1.81 -0.67 2.56; O 2.01 -0.56 2.59; O -2.16 -2.56 0.55; O -2.71 2.03 -0.43; Hf 3.35 0.29 -0.68; O -2.89 -0.42 -1.83; Al 0.84 2.95 1.61"}, "cell 2": {"from_its_crystal_eV": 0.79, "film's_bonds_changed": {"broken": {"Al–O": 9, "Hf–O": 8}, "made": {"Al–O": 13, "Hf–O": 5}}, "neighbours_Å": "O 1.94, O 2.06, O 2.09, Hf 2.81", "guest's_Bader_charge_e": 0.91, "cell's_moment_μB": 4.0, "guest's_Hirshfeld_moment_μB": 3.59, "highest_filled_level": {"over_the_film's_valence_edge_eV": 3.3, "share_on_the_guest": 0.52}, "atoms_within_3.6_Å_of_the_guest_xyz": "O 0.11 -1.83 0.61; O -0.29 1.96 -0.56; O -1.18 0.81 1.52; O 1.15 -0.27 2.41; O 0.36 -1.58 -2.20; Hf 2.60 0.22 1.05; Hf 1.63 -2.42 -0.70; Hf -2.29 1.94 0.25; Al 1.27 2.81 -0.44; O 1.87 2.29 1.10; O -3.18 -0.07 0.06; Al -0.61 2.54 -2.29; Hf -0.65 0.30 3.40; Hf 0.91 -2.40 2.45"}}}, "+1": {"mean_from_its_crystal_eV": {"r²SCAN": -0.01, "r²SCAN+rVV10": -0.16, "PBEsol": 0.81}, "mean_from_the_free_atom_eV": {"r²SCAN": -3.49, "r²SCAN+rVV10": -3.91, "PBEsol": -3.94, "HSE06": -3.21, "DD-PBE0": -3.27}, "r²SCAN_lowest_sites": {"cell 1": {"from_its_crystal_eV": 0.49, "charge_correction_in_that_eV": 0.07, "film's_bonds_changed": {"broken": {"Al–O": 10, "Hf–O": 6}, "made": {"Al–O": 4, "Hf–O": 6}}, "neighbours_Å": "O 2.05, O 2.08, O 2.09, O 2.26", "guest's_Bader_charge_e": 0.94, "cell's_moment_μB": 5.0, "guest's_Hirshfeld_moment_μB": 4.02, "highest_filled_level": {"over_the_film's_valence_edge_eV": 2.73, "share_on_the_guest": 0.7}, "atoms_within_3.6_Å_of_the_guest_xyz": "O -0.05 1.18 1.68; O 1.87 -0.81 -0.42; O -0.40 -1.57 -1.33; O -0.31 0.86 -2.07; Al 0.15 -0.31 2.76; Al 1.19 -2.41 -1.01; Hf -2.19 1.19 1.48; Al -2.12 -1.85 -1.10; Al 0.48 2.53 -1.62; O 0.24 -2.07 2.27; O 2.14 1.87 -1.22; Al -2.04 1.35 -1.97; Al 0.11 -0.77 -3.07; O -1.81 -0.58 2.53; O 0.04 3.18 0.01; O -2.55 2.02 -0.41; O 2.00 -0.49 2.59; O -2.17 -2.46 0.51; O -2.85 -0.35 -1.79; Hf 3.34 0.35 -0.70; Al -1.47 -2.45 2.17; Al 0.88 3.11 1.57"}, "cell 2": {"from_its_crystal_eV": -0.51, "charge_correction_in_that_eV": 0.11, "film's_bonds_changed": {"broken": {"Al–O": 10, "Hf–O": 8}, "made": {"Al–O": 13, "Hf–O": 5}}, "neighbours_Å": "O 1.91, O 2.02, O 2.07, O 2.10, Hf 3.00", "guest's_Bader_charge_e": 1.16, "cell's_moment_μB": 3.0, "guest's_Hirshfeld_moment_μB": 3.12, "highest_filled_level": {"over_the_film's_valence_edge_eV": 2.17, "share_on_the_guest": 0.3}, "lowest_empty_level": {"over_the_film's_valence_edge_eV": 4.02, "share_on_the_guest": 0.3}, "atoms_within_3.6_Å_of_the_guest_xyz": "O 0.25 -1.72 0.80; O -0.93 0.84 1.59; O -0.15 2.00 -0.49; O 0.29 -1.09 -1.76; O 1.34 -0.14 2.60; Hf 1.81 -2.27 -0.51; Hf -2.14 2.05 0.39; Hf 2.72 0.40 1.21; O -3.05 0.03 0.23; Al 1.34 2.97 -0.30; O 1.99 2.44 1.21; Al -0.51 2.70 -2.16; Al -0.89 -2.51 -2.29; O -2.19 2.27 -1.73"}}}, "+2": {"mean_from_its_crystal_eV": {"r²SCAN": -0.52, "r²SCAN+rVV10": -0.65, "PBEsol": 0.56}, "mean_from_the_free_atom_eV": {"r²SCAN": -4.01, "r²SCAN+rVV10": -4.4, "PBEsol": -4.19, "HSE06": -4.23, "DD-PBE0": -4.51}, "r²SCAN_lowest_sites": {"cell 1": {"from_its_crystal_eV": -0.3, "charge_correction_in_that_eV": 0.44, "film's_bonds_changed": {"broken": {"Al–O": 13, "Hf–O": 4}, "made": {"Al–O": 6, "Hf–O": 5}}, "neighbours_Å": "O 1.96, O 1.96, O 1.98, O 2.11, O 2.38", "guest's_Bader_charge_e": 1.44, "cell's_moment_μB": 4.0, "guest's_Hirshfeld_moment_μB": 3.5, "highest_filled_level": {"over_the_film's_valence_edge_eV": 1.94, "share_on_the_guest": 0.79}, "atoms_within_3.6_Å_of_the_guest_xyz": "O -0.94 -1.67 -0.41; O 1.70 -0.97 -0.10; O 1.16 1.49 -0.58; O -1.30 1.53 0.66; O -0.43 -0.34 2.32; Al 0.19 2.57 0.47; Hf 0.78 -2.70 -0.61; Al -2.06 0.54 2.13; O 0.95 2.10 2.08; Hf 3.09 0.64 -0.42; Al 0.87 0.66 3.04; O -2.55 1.39 -1.73; O -0.51 3.18 -1.25; O -3.26 -0.44 1.08; Al -2.24 2.60 -0.49; O -0.26 1.07 -3.33; Hf 1.11 2.26 -2.53; Hf -2.80 -2.23 -0.15"}, "cell 2": {"from_its_crystal_eV": -0.73, "charge_correction_in_that_eV": 0.47, "film's_bonds_changed": {"broken": {"Al–O": 15, "Hf–O": 15}, "made": {"Al–O": 13, "Hf–O": 14}}, "neighbours_Å": "O 2.03, O 2.05, O 2.11, O 2.13, O 2.28", "guest's_Bader_charge_e": 1.47, "cell's_moment_μB": 4.0, "guest's_Hirshfeld_moment_μB": 3.59, "highest_filled_level": {"over_the_film's_valence_edge_eV": 2.11, "share_on_the_guest": 0.78}, "lowest_empty_level": {"over_the_film's_valence_edge_eV": 3.85, "share_on_the_guest": 0.6}, "atoms_within_3.6_Å_of_the_guest_xyz": "O -0.72 0.33 1.87; O -1.85 -0.56 -0.71; O 1.75 0.45 1.09; O 1.33 0.73 -1.50; O 1.05 -1.96 0.51; Al 0.69 1.44 2.19; Al 2.71 0.77 -0.41; O 0.98 2.79 0.89; O -1.33 1.75 -2.19; O 0.21 -1.82 -2.52; Al -0.40 -2.95 1.06; Al -2.68 0.83 -1.55; Al 1.06 -2.79 -1.27; Hf 2.62 -1.22 1.96; Al -3.07 -1.73 -0.06; O -0.63 -2.23 2.74; O -0.47 -3.51 -0.65"}}}, "+3": {"mean_from_its_crystal_eV": {"r²SCAN": -0.86, "r²SCAN+rVV10": -1.02, "PBEsol": 0.11}, "mean_from_the_free_atom_eV": {"r²SCAN": -4.35, "r²SCAN+rVV10": -4.77, "PBEsol": -4.64, "HSE06": -4.51, "DD-PBE0": -4.79}, "r²SCAN_lowest_sites": {"cell 1": {"from_its_crystal_eV": -0.05, "charge_correction_in_that_eV": 1.03, "film's_bonds_changed": {"broken": {"Al–O": 13, "Hf–O": 4}, "made": {"Al–O": 7, "Hf–O": 5}}, "neighbours_Å": "O 1.87, O 1.90, O 1.94, O 1.97, O 2.08", "guest's_Bader_charge_e": 1.82, "cell's_moment_μB": 3.0, "guest's_Hirshfeld_moment_μB": 2.66, "highest_filled_level": {"over_the_film's_valence_edge_eV": 0.13, "share_on_the_guest": 0.65}, "lowest_empty_level": {"over_the_film's_valence_edge_eV": 2.25, "share_on_the_guest": 0.69}, "atoms_within_3.6_Å_of_the_guest_xyz": "O -0.94 -1.48 -0.66; O 1.62 -0.96 -0.26; O -0.43 -0.26 1.87; O 1.05 1.39 -0.91; O -1.32 1.56 0.35; Al 0.17 2.61 0.12; Al -2.14 0.61 1.83; O 0.97 2.09 1.72; Hf 0.72 -2.70 -0.90; Al 0.84 0.71 2.76; Hf 3.05 0.65 -0.74; O -3.30 -0.39 0.77; O 0.27 -3.40 0.99; Al -2.26 2.65 -0.80; O -2.58 1.43 -2.03; Hf -2.83 -2.15 -0.44"}, "cell 2": {"from_its_crystal_eV": -1.68, "charge_correction_in_that_eV": 0.65, "film's_bonds_changed": {"broken": {"Al–O": 11, "Hf–O": 15}, "made": {"Al–O": 8, "Hf–O": 14}}, "neighbours_Å": "O 1.88, O 1.92, O 1.94, O 1.95, O 1.96", "guest's_Bader_charge_e": 1.84, "cell's_moment_μB": 3.0, "guest's_Hirshfeld_moment_μB": 2.66, "highest_filled_level": {"over_the_film's_valence_edge_eV": 0.92, "share_on_the_guest": 0.68}, "lowest_empty_level": {"over_the_film's_valence_edge_eV": 3.45, "share_on_the_guest": 0.66}, "atoms_within_3.6_Å_of_the_guest_xyz": "O -0.83 1.03 -1.33; O -1.74 -0.61 0.54; O 1.86 0.53 -0.03; O -0.33 1.21 1.49; O 0.06 -1.63 -1.09; Al -1.38 -0.02 2.27; Al 2.36 0.13 -1.61; O -0.24 -1.48 2.52; Hf -1.78 -2.26 -0.68; Al -0.99 2.77 1.02; Al -0.25 1.58 -2.92; O 1.46 0.87 -2.87; O 2.36 0.22 2.51; Hf -2.93 1.01 -1.53; O 2.44 -1.61 -1.89; O -2.67 -1.06 -1.97; O 0.23 3.54 -0.13; Al 3.34 0.58 1.06"}}}, "+4": {"mean_from_its_crystal_eV": {"r²SCAN": 0.89, "r²SCAN+rVV10": 0.7, "PBEsol": 1.31}, "mean_from_the_free_atom_eV": {"r²SCAN": -2.6, "r²SCAN+rVV10": -3.05, "PBEsol": -3.44, "HSE06": -2.61, "DD-PBE0": -2.79}, "r²SCAN_lowest_sites": {"cell 1": {"from_its_crystal_eV": 1.97, "charge_correction_in_that_eV": 1.88, "film's_bonds_changed": {"broken": {"Al–O": 14, "Hf–O": 4}, "made": {"Al–O": 6, "Hf–O": 5}}, "neighbours_Å": "O 1.76, O 1.78, O 1.84, O 1.86, O 2.14", "guest's_Bader_charge_e": 2.01, "cell's_moment_μB": 2.0, "guest's_Hirshfeld_moment_μB": 1.84, "lowest_empty_level": {"over_the_film's_valence_edge_eV": 0.63, "share_on_the_guest": 0.64}, "atoms_within_3.6_Å_of_the_guest_xyz": "O -0.92 -1.30 -0.76; O -0.35 -0.14 1.74; O 1.58 -0.93 -0.20; O 0.96 1.35 -0.85; O -1.34 1.63 0.37; Al 0.16 2.65 0.16; Al -2.16 0.70 1.82; O 0.97 2.16 1.76; Hf 0.72 -2.72 -0.90; Al 0.87 0.76 2.78; Hf 3.05 0.69 -0.72; O -3.30 -0.32 0.77; O 0.22 -3.29 1.00; Hf -2.84 -2.07 -0.41"}, "cell 2": {"from_its_crystal_eV": -0.19, "charge_correction_in_that_eV": 1.44, "film's_bonds_changed": {"broken": {"Al–O": 11, "Hf–O": 14}, "made": {"Al–O": 8, "Hf–O": 14}}, "neighbours_Å": "O 1.76, O 1.76, O 1.84, O 1.92, O 1.95", "guest's_Bader_charge_e": 2.05, "cell's_moment_μB": 2.0, "guest's_Hirshfeld_moment_μB": 1.84, "highest_filled_level": {"over_the_film's_valence_edge_eV": -0.24, "share_on_the_guest": 0.6}, "lowest_empty_level": {"over_the_film's_valence_edge_eV": 1.18, "share_on_the_guest": 0.64}, "atoms_within_3.6_Å_of_the_guest_xyz": "O -1.41 -0.78 0.71; O -0.78 1.01 -1.22; O 1.82 0.28 0.12; O -0.29 1.16 1.50; O 0.10 -1.61 -1.10; Al -1.25 -0.03 2.44; Al 2.42 -0.03 -1.49; Hf -1.69 -2.40 -0.62; Al -0.94 2.74 1.12; O 1.53 0.76 -2.72; O -0.23 -1.50 2.84; Al -0.17 1.51 -2.85; O -2.57 -1.10 -1.84; Hf -2.94 0.98 -1.50; O 0.31 3.47 -0.02; O -2.64 2.31 0.51; O 2.53 -1.74 -1.76; O 2.41 0.14 2.63"}}}}, "doubts": ["Some of these results are doubtful; see the notes after them."], "notes_on_the_results": {"doubts": ["At charge 0 in cell 1, the film ends 0.92 eV lower in r²SCAN once the guest is taken out again, and that gain isn't counted.", "At charge +1 in cell 1, the charge may only just stay at the guest, as it didn't in the search's first look, which can have been at another site.", "At charge +1 in cell 1, the film ends 0.92 eV lower in r²SCAN once the guest is taken out again, and that gain isn't counted.", "At charge +2 in cell 1, the film ends 0.96 eV lower in r²SCAN once the guest is taken out again, and that gain isn't counted.", "At charge +2 in cell 2, the film ends 0.47 eV lower in r²SCAN once the guest is taken out again, and that gain isn't counted.", "At charge +3 in cell 1, the film ends 0.96 eV lower in r²SCAN once the guest is taken out again, and that gain isn't counted.", "At charge +4 in cell 1, the film ends 0.96 eV lower in r²SCAN once the guest is taken out again, and that gain isn't counted."]}, "run_times": ["the guest's starting places, by geometry alone, 2 runs: 8 s each on 4 vCPUs (AMD EPYC 9755).", "relaxations with a learned potential, and not DFT, 20 runs (113 atoms): 7 to 18 s each on one shared H100.", "relaxations at each charge, in r²SCAN at the searches' cutoff, in our DFT code, 2 runs (113 atoms): 288 to 320 s each on one H100.", "relaxations at each charge, in r²SCAN at the searches' cutoff, in our DFT code, 11 runs (113 atoms): 701 to 4,216 s each on 4 vCPUs (AMD EPYC 9755).", "relaxations of the film with the guest taken out, in r²SCAN at the searches' cutoff, in our DFT code, 13 runs (112 atoms): 85 to 1,069 s each on 4 vCPUs (AMD EPYC 9755).", "single points in r²SCAN, with the search for lower states, in our DFT code, 13 runs (112 atoms): 77 to 522 s each on 8 vCPUs (AMD EPYC 9755).", "single points in r²SCAN, then r²SCAN+rVV10, then PBEsol, with the search for lower states, in our DFT code, 12 runs (112 to 113 atoms): 82 to 825 s each on 8 vCPUs (AMD EPYC, AMD EPYC 9755).", "single points in HSE06, then DD-PBE0, with the search for lower states, in our DFT code, 2 runs (112 atoms): 20 to 22 s each on one H200.", "single points in HSE06, then DD-PBE0, with the search for lower states, in our DFT code, 10 runs (113 atoms): 29 to 52 s each on one H100.", "the free atom in r²SCAN, in our DFT code (1 atoms): 26 s on 8 vCPUs (AMD EPYC).", "the free atom in r²SCAN+rVV10, in our DFT code (1 atoms): 35 s on 8 vCPUs (AMD EPYC).", "the free atom in PBEsol, in our DFT code (1 atoms): 19 s on 8 vCPUs (AMD EPYC).", "the free atom in HSE06, in our DFT code (1 atoms): 29 s on 8 vCPUs (AMD EPYC).", "the free atom in DD-PBE0, in our DFT code (1 atoms): 37 s on 8 vCPUs (AMD EPYC 9755).", "the guest's own crystal, relaxed in r²SCAN, in our DFT code (2 atoms): 11 s on 8 vCPUs (AMD EPYC).", "the guest's own crystal, relaxed in r²SCAN+rVV10, in our DFT code (2 atoms): 11 s on 8 vCPUs (AMD EPYC).", "the guest's own crystal, relaxed in PBEsol, in our DFT code (2 atoms): 16 s on 8 vCPUs (AMD EPYC)."]}